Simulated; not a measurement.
{"formula": "ZrTa14Nb", "space_group": "Cmmm", "property": "electric field gradients and quadrupole couplings", "method": {"name": "r²SCAN", "program": "dft", "known_error": "In our tests on 74 crystals, 83 quadrupole couplings of various elements lay typically 10% from the measured ones, and within 25% four times in five, though small ones can be far off."}, "notes": ["The gradients are for atoms at rest. Vzz is the tensor's principal value of largest size. A coupling is the size of eQVzz/h, for the isotope's tabulated quadrupole moment Q (Stone, IAEA, INDC(NDS)-0833, 2021). A site's number counts its element's sites in the structure's order.", "Spin–orbit coupling is left out, which can move the gradients at and beside Ta. In our tests it moved some heavy elements' by next to nothing, and Bi's in Bi₂Se₃ by over half."], "structure": {"cell": {"a": 6.631, "b": 9.396, "c": 9.388}, "sites": [["Zr", "2a", 0, 0, 0], ["Ta", "2c", 0.5, 0, 0.5], ["Ta", "2d", 0, 0, 0.5], ["Ta", "4e", 0.25, 0.25, 0], ["Ta", "4f", 0.25, 0.25, 0.5], ["Ta", "8n", 0, 0.2475, 0.2518], ["Ta", "8o", 0.2559, 0, 0.2548], ["Nb", "2b", 0.5, 0, 0]], "relaxed_in": "r²SCAN", "starting_structure": "a calculated one from the Alexandria database"}, "values": {"sites": {"Zr": {"Vzz_1e21_V_per_m2": -1.87, "asymmetry": 0.7, "isotope": "91Zr", "quadrupole_coupling_size_MHz": 7.95, "highest_NQR_line_MHz": 2.21}, "Ta1": {"Vzz_1e21_V_per_m2": -3.21, "asymmetry": 0.38, "isotope": "181Ta", "quadrupole_coupling_size_MHz": 246, "highest_NQR_line_MHz": 52.0}, "Ta2": {"Vzz_1e21_V_per_m2": 3.18, "asymmetry": 0.15, "isotope": "181Ta", "quadrupole_coupling_size_MHz": 244, "highest_NQR_line_MHz": 52.2}, "Ta3": {"Vzz_1e21_V_per_m2": 15.6, "asymmetry": 0.44, "isotope": "181Ta", "quadrupole_coupling_size_MHz": 1192, "highest_NQR_line_MHz": 250}, "Ta4": {"Vzz_1e21_V_per_m2": -2.37, "asymmetry": 0.13, "isotope": "181Ta", "quadrupole_coupling_size_MHz": 181, "highest_NQR_line_MHz": 38.8}, "Ta5": {"Vzz_1e21_V_per_m2": 2.21, "asymmetry": 0.36, "isotope": "181Ta", "quadrupole_coupling_size_MHz": 170, "highest_NQR_line_MHz": 35.9}, "Ta6": {"Vzz_1e21_V_per_m2": 7.02, "asymmetry": 0.27, "isotope": "181Ta", "quadrupole_coupling_size_MHz": 538, "highest_NQR_line_MHz": 114}, "Nb": {"Vzz_1e21_V_per_m2": 2.7, "asymmetry": 0.69, "Vzz_axis": "along a", "isotope": "93Nb", "quadrupole_coupling_size_MHz": 20.9, "highest_NQR_line_MHz": 3.35}}}, "ground_state": {"method": "r²SCAN", "program": "dft", "energy_above_hull_meV_per_atom": 48, "magnetic_order": "none"}, "notes_on_the_results": {"notes": ["By Löwdin's projections, Nb's d orbitals hold 4.44 electrons, and dxy + dx²−y² − (dxz + dyz)/2 − dz² is −0.01, with z along the axis of Vzz. These counts move charge from anions to cations, so they compare only between sites with like neighbours, and to about 0.03 electron. A positive imbalance makes Vzz more positive, but uneven p orbitals, which aren't counted, often outweigh it.", "At Zr, Ta1, Ta2, Ta3, Ta4, Ta5 and Ta6, a coarser mesh of k-points may change the gradient by up to a quarter, or by 0.04 × 10²¹ V/m² where it is small."]}, "run_times": {"this_property": ["r²SCAN single point with electric field gradients, 2 runs (16 atoms): 9 s (360 k-points) and 35 s (847 k-points) on 16 vCPUs.", "r²SCAN single point (16 atoms, 768 k-points): 36 s on 16 vCPUs (Intel Xeon).", "Together these used 21 vCPU-minutes."]}}